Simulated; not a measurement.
{"material": "amorphous Mg₀.₅Zn₀.₅O₀.₇₃N₀.₁₈ on 4H-SiC", "family": "amorphous insulators on GaN and silicon carbide", "design": {"channel": "4H-SiC", "host": "Mg", "guest": "Zn", "share": 0.5, "nitrogen": 0.2}, "what": "one periodic stack of amorphous Mg₀.₅Zn₀.₅O₀.₇₃N₀.₁₈ and 4H-SiC(0001), with two interfaces", "formula": "Mg34Zn34C120H24N14O59Si120", "method": "Quenched from the melt with the learned potential PET-MAD, and partly relaxed in r²SCAN with the channel's inner planes held. The barriers use this stack's line-up, HSE06 edges for the channel, and dielectric-dependent PBE0 edges for the vibrating glass. The channel is two mirrored halves, whose backs are capped with hydrogen and face each other across a gap.", "check_against_measurements": {"summary": "Barriers for holes were compared with 18 photoemission values from three groups, mostly of simple oxides on GaN. A change of insulator within one group's values was 0.63 eV off, against 1.03 eV for predicting no change, but among the metal oxides alone it was hardly better than predicting no change. Barriers for electrons failed the same check (1.6 eV off, no better than no change), and oxynitrides, the interface's own dipole and the other properties are unchecked.", "properties": {"barrier for holes": {"bar": "missed, with an error in a change of 0.63 eV, where 0.5 was allowed and predicting no change gives 1.03", "least_change_taken_as_resolved": "0.65 eV"}}, "failed": {"barrier for electrons": "an error in a change of 1.63 eV, against a bar of 0.50 and 1.60 for predicting no change"}}, "known_limit": "Against 12 measured cases on GaN and SiC, ten of this method's conduction edges were within about 0.8 eV, as often high as low. MgO's was about 3 eV too low, and that of an oxide of Al and Ti 1.5 eV too high. So a change in the barrier for electrons between insulators was no better than predicting none.", "caveats": ["By our own rule, a cell is partly crystallised if its cations' strongest Bragg peak is over half a perfect crystal's. Glassy ones have 0.15 to 0.4 of it, and some lie between.", "The hybrid's gaps of these glasses can miss those of real films by about 2 eV either way. Silica's is 9.9 eV against a measured 8.9 (Afanas'ev and Stesmans, 2000), and MgO's barriers on GaN are 2.3 eV for holes and 0.1 for electrons, against a measured 1.2 and 2.8 (Supardan and colleagues, 2019)."], "why_null": "On GaN, this method put the conduction edge about 3 eV too low for MgO, and 1.5 eV too high for an oxide of Al and Ti, so it gives no barrier for electrons for insulators like those.", "quench_ps": 13.8, "partly_crystallised": false, "strongest_bragg_peak_of_the_cations": 0.296, "barriers_ev": {"electrons": null, "holes": 1.04}, "r2scan_gap_at_one_k_point_ev": 1.171, "largest_force_left_ev_angstrom": 0.107, "structure_from_learned_potential": {"lattice_angstrom": [[9.228, 5.328, 0.0], [-9.228, 5.328, 0.0], [0.0, 0.0, 48.08]], "sites_fractional": [["Si", 0.0001, 0.5006, 0.5714], ["Si", 0.1674, 0.8359, 0.5696], ["Si", 0.9976, 0.0014, 0.5688], ["Si", 0.1633, 0.3322, 0.5697], ["Si", 0.3343, 0.6689, 0.5695], ["Si", 0.3283, 0.1655, 0.5687], ["Si", 0.497, 0.4973, 0.5686], ["Si", 0.6598, 0.8295, 0.5697], ["Si", 0.5004, 0.0027, 0.5696], ["Si", 0.6636, 0.3343, 0.5716], ["Si", 0.8386, 0.6703, 0.5723], ["Si", 0.8309, 0.1647, 0.5695], ["C", 0.1655, 0.6669, 0.5577], ["C", 0.3333, 0.0011, 0.5566], ["C", 0.1637, 0.1672, 0.5561], ["C", 0.3305, 0.4999, 0.5567], ["C", 0.498, 0.8351, 0.5563], ["C", 0.4973, 0.331, 0.5566], ["C", 0.6673, 0.6658, 0.5575], ["C", 0.8291, 0.9976, 0.5569], ["C", 0.6665, 0.1687, 0.5572], ["C", 0.8336, 0.501, 0.5583], ["C", 0.001, 0.8358, 0.5571], ["C", 0.9977, 0.3334, 0.5573], ["Si", 0.166, 0.6664, 0.5178], ["Si", 0.3334, 0.0001, 0.5174], ["Si", 0.1662, 0.1668, 0.5172], ["Si", 0.3327, 0.5, 0.5175], ["Si", 0.4997, 0.8337, 0.5173], ["Si", 0.5, 0.3329, 0.5175], ["Si", 0.6673, 0.6665, 0.518], ["Si", 0.8323, 0.9994, 0.5175], ["Si", 0.6667, 0.1674, 0.5178], ["Si", 0.8333, 0.5002, 0.5185], ["Si", 0.9998, 0.8333, 0.5177], ["Si", 0.9994, 0.3336, 0.5178], ["C", 0.1667, 0.5, 0.5046], ["C", 0.3333, 0.8333, 0.5046], ["C", 0.1667, 1.0, 0.5046], ["C", 0.3333, 0.3333, 0.5046], ["C", 0.5, 0.6667, 0.5046], ["C", 0.5, 0.1667, 0.5046], ["C", 0.6667, 0.5, 0.5046], ["C", 0.8333, 0.8333, 0.5046], ["C", 0.6667, 1.0, 0.5046], ["C", 0.8333, 0.3333, 0.5046], ["C", 0.0, 0.6667, 0.5046], ["C", 0.0, 0.1667, 0.5046], ["Si", 0.1667, 0.5, 0.4652], ["Si", 0.3333, 0.8333, 0.4652], ["Si", 0.1667, 1.0, 0.4652], ["Si", 0.3333, 0.3333, 0.4652], ["Si", 0.5, 0.6667, 0.4652], ["Si", 0.5, 0.1667, 0.4652], ["Si", 0.6667, 0.5, 0.4652], ["Si", 0.8333, 0.8333, 0.4652], ["Si", 0.6667, 1.0, 0.4652], ["Si", 0.8333, 0.3333, 0.4652], ["Si", 0.0, 0.6667, 0.4652], ["Si", 0.0, 0.1667, 0.4652], ["C", 0.1667, 0.6667, 0.4521], ["C", 0.3333, 0.0, 0.4521], ["C", 0.1667, 0.1667, 0.4521], ["C", 0.3333, 0.5, 0.4521], ["C", 0.5, 0.8333, 0.4521], ["C", 0.5, 0.3333, 0.4521], ["C", 0.6667, 0.6667, 0.4521], ["C", 0.8333, 0.0, 0.4521], ["C", 0.6667, 0.1667, 0.4521], ["C", 0.8333, 0.5, 0.4521], ["C", 0.0, 0.8333, 0.4521], ["C", 0.0, 0.3333, 0.4521], ["Si", 0.1667, 0.6667, 0.4129], ["Si", 0.3333, 0.0, 0.4129], ["Si", 0.1667, 0.1667, 0.4129], ["Si", 0.3333, 0.5, 0.4129], ["Si", 0.5, 0.8333, 0.4129], ["Si", 0.5, 0.3333, 0.4129], ["Si", 0.6667, 0.6667, 0.4129], ["Si", 0.8333, 0.0, 0.4129], ["Si", 0.6667, 0.1667, 0.4129], ["Si", 0.8333, 0.5, 0.4129], ["Si", 0.0, 0.8333, 0.4129], ["Si", 0.0, 0.3333, 0.4129], ["C", 1.0, 0.5, 0.3999], ["C", 0.1667, 0.8333, 0.3999], ["C", 0.0, 0.0, 0.3999], ["C", 0.1667, 0.3333, 0.3999], ["C", 0.3333, 0.6667, 0.3999], ["C", 0.3333, 0.1667, 0.3999], ["C", 0.5, 0.5, 0.3999], ["C", 0.6667, 0.8333, 0.3999], ["C", 0.5, 1.0, 0.3999], ["C", 0.6667, 0.3333, 0.3999], ["C", 0.8333, 0.6667, 0.3999], ["C", 0.8333, 0.1667, 0.3999], ["Si", 1.0, 0.5, 0.3605], ["Si", 0.1667, 0.8333, 0.3605], ["Si", 0.0, 0.0, 0.3605], ["Si", 0.1667, 0.3333, 0.3605], ["Si", 0.3333, 0.6667, 0.3605], ["Si", 0.3333, 0.1667, 0.3605], ["Si", 0.5, 0.5, 0.3605], ["Si", 0.6667, 0.8333, 0.3605], ["Si", 0.5, 1.0, 0.3605], ["Si", 0.6667, 0.3333, 0.3605], ["Si", 0.8333, 0.6667, 0.3605], ["Si", 0.8333, 0.1667, 0.3605], ["C", 0.1667, 0.6667, 0.3474], ["C", 0.3333, 0.0, 0.3474], ["C", 0.1667, 0.1667, 0.3474], ["C", 0.3333, 0.5, 0.3474], ["C", 0.5, 0.8333, 0.3474], ["C", 0.5, 0.3333, 0.3474], ["C", 0.6667, 0.6667, 0.3474], ["C", 0.8333, 0.0, 0.3474], ["C", 0.6667, 0.1667, 0.3474], ["C", 0.8333, 0.5, 0.3474], ["C", 0.0, 0.8333, 0.3474], ["C", 0.0, 0.3333, 0.3474], ["H", 0.1667, 0.6667, 0.3251], ["H", 0.3333, 0.0, 0.3251], ["H", 0.1667, 0.1667, 0.3251], ["H", 0.3333, 0.5, 0.3251], ["H", 0.5, 0.8333, 0.3251], ["H", 0.5, 0.3333, 0.3251], ["H", 0.6667, 0.6667, 0.3251], ["H", 0.8333, 0.0, 0.3251], ["H", 0.6667, 0.1667, 0.3251], ["H", 0.8333, 0.5, 0.3251], ["H", 0.0, 0.8333, 0.3251], ["H", 0.0, 0.3333, 0.3251], ["Si", 0.0005, 0.5018, 0.9997], ["Si", 0.1688, 0.8375, 0.0002], ["Si", 0.9979, 0.0025, 0.9992], ["Si", 0.163, 0.3339, 0.9997], ["Si", 0.3322, 0.6683, 0.9968], ["Si", 0.3306, 0.1711, 0.0009], ["Si", 0.5017, 0.5029, 0.9993], ["Si", 0.6683, 0.8352, 0.0006], ["Si", 0.4986, 0.0042, 0.0], ["Si", 0.6653, 0.3367, 0.9992], ["Si", 0.8342, 0.6697, 0.9998], ["Si", 0.8286, 0.1682, 0.0004], ["C", 0.1672, 0.6688, 0.0121], ["C", 0.3326, 0.0032, 0.0133], ["C", 0.1627, 0.1679, 0.0131], ["C", 0.3314, 0.5021, 0.012], ["C", 0.4988, 0.8349, 0.0118], ["C", 0.4999, 0.3352, 0.0134], ["C", 0.6689, 0.6697, 0.0135], ["C", 0.833, 0.003, 0.0131], ["C", 0.6643, 0.1697, 0.0131], ["C", 0.8338, 0.5024, 0.0124], ["C", 0.0007, 0.8366, 0.0125], ["C", 0.9973, 0.3347, 0.0129], ["Si", 0.1672, 0.6668, 0.0519], ["Si", 0.3334, 0.0005, 0.0525], ["Si", 0.1658, 0.167, 0.0524], ["Si", 0.333, 0.5007, 0.0516], ["Si", 0.4993, 0.8329, 0.0518], ["Si", 0.5002, 0.3337, 0.0523], ["Si", 0.667, 0.667, 0.0524], ["Si", 0.8335, 0.0005, 0.0524], ["Si", 0.666, 0.1672, 0.0524], ["Si", 0.8333, 0.5003, 0.0521], ["Si", 0.0, 0.834, 0.0522], ["Si", 0.9997, 0.3338, 0.0523], ["C", 0.1667, 0.5, 0.0653], ["C", 0.3333, 0.8333, 0.0653], ["C", 0.1667, 1.0, 0.0653], ["C", 0.3333, 0.3333, 0.0653], ["C", 0.5, 0.6667, 0.0653], ["C", 0.5, 0.1667, 0.0653], ["C", 0.6667, 0.5, 0.0653], ["C", 0.8333, 0.8333, 0.0653], ["C", 0.6667, 1.0, 0.0653], ["C", 0.8333, 0.3333, 0.0653], ["C", 0.0, 0.6667, 0.0653], ["C", 0.0, 0.1667, 0.0653], ["Si", 0.1667, 0.5, 0.1047], ["Si", 0.3333, 0.8333, 0.1047], ["Si", 0.1667, 1.0, 0.1047], ["Si", 0.3333, 0.3333, 0.1047], ["Si", 0.5, 0.6667, 0.1047], ["Si", 0.5, 0.1667, 0.1047], ["Si", 0.6667, 0.5, 0.1047], ["Si", 0.8333, 0.8333, 0.1047], ["Si", 0.6667, 1.0, 0.1047], ["Si", 0.8333, 0.3333, 0.1047], ["Si", 0.0, 0.6667, 0.1047], ["Si", 0.0, 0.1667, 0.1047], ["C", 0.1667, 0.6667, 0.1179], ["C", 0.3333, 0.0, 0.1179], ["C", 0.1667, 0.1667, 0.1179], ["C", 0.3333, 0.5, 0.1179], ["C", 0.5, 0.8333, 0.1179], ["C", 0.5, 0.3333, 0.1179], ["C", 0.6667, 0.6667, 0.1179], ["C", 0.8333, 0.0, 0.1179], ["C", 0.6667, 0.1667, 0.1179], ["C", 0.8333, 0.5, 0.1179], ["C", 0.0, 0.8333, 0.1179], ["C", 0.0, 0.3333, 0.1179], ["Si", 0.1667, 0.6667, 0.1571], ["Si", 0.3333, 0.0, 0.1571], ["Si", 0.1667, 0.1667, 0.1571], ["Si", 0.3333, 0.5, 0.1571], ["Si", 0.5, 0.8333, 0.1571], ["Si", 0.5, 0.3333, 0.1571], ["Si", 0.6667, 0.6667, 0.1571], ["Si", 0.8333, 0.0, 0.1571], ["Si", 0.6667, 0.1667, 0.1571], ["Si", 0.8333, 0.5, 0.1571], ["Si", 0.0, 0.8333, 0.1571], ["Si", 0.0, 0.3333, 0.1571], ["C", 1.0, 0.5, 0.1701], ["C", 0.1667, 0.8333, 0.1701], ["C", 0.0, 0.0, 0.1701], ["C", 0.1667, 0.3333, 0.1701], ["C", 0.3333, 0.6667, 0.1701], ["C", 0.3333, 0.1667, 0.1701], ["C", 0.5, 0.5, 0.1701], ["C", 0.6667, 0.8333, 0.1701], ["C", 0.5, 1.0, 0.1701], ["C", 0.6667, 0.3333, 0.1701], ["C", 0.8333, 0.6667, 0.1701], ["C", 0.8333, 0.1667, 0.1701], ["Si", 1.0, 0.5, 0.2095], ["Si", 0.1667, 0.8333, 0.2095], ["Si", 0.0, 0.0, 0.2095], ["Si", 0.1667, 0.3333, 0.2095], ["Si", 0.3333, 0.6667, 0.2095], ["Si", 0.3333, 0.1667, 0.2095], ["Si", 0.5, 0.5, 0.2095], ["Si", 0.6667, 0.8333, 0.2095], ["Si", 0.5, 1.0, 0.2095], ["Si", 0.6667, 0.3333, 0.2095], ["Si", 0.8333, 0.6667, 0.2095], ["Si", 0.8333, 0.1667, 0.2095], ["C", 0.1667, 0.6667, 0.2226], ["C", 0.3333, 0.0, 0.2226], ["C", 0.1667, 0.1667, 0.2226], ["C", 0.3333, 0.5, 0.2226], ["C", 0.5, 0.8333, 0.2226], ["C", 0.5, 0.3333, 0.2226], ["C", 0.6667, 0.6667, 0.2226], ["C", 0.8333, 0.0, 0.2226], ["C", 0.6667, 0.1667, 0.2226], ["C", 0.8333, 0.5, 0.2226], ["C", 0.0, 0.8333, 0.2226], ["C", 0.0, 0.3333, 0.2226], ["H", 0.1667, 0.6667, 0.2448], ["H", 0.3333, 0.0, 0.2448], ["H", 0.1667, 0.1667, 0.2448], ["H", 0.3333, 0.5, 0.2448], ["H", 0.5, 0.8333, 0.2448], ["H", 0.5, 0.3333, 0.2448], ["H", 0.6667, 0.6667, 0.2448], ["H", 0.8333, 0.0, 0.2448], ["H", 0.6667, 0.1667, 0.2448], ["H", 0.8333, 0.5, 0.2448], ["H", 0.0, 0.8333, 0.2448], ["H", 0.0, 0.3333, 0.2448], ["O", 0.4919, 0.1785, 0.9212], ["O", 0.5657, 0.1978, 0.8302], ["Mg", 0.6209, 0.712, 0.7978], ["O", 0.0032, 0.5007, 0.9648], ["Zn", 0.8267, 0.6589, 0.8889], ["O", 0.6623, 0.6698, 0.9068], ["O", 0.7617, 0.9199, 0.6506], ["O", 0.0316, 0.1528, 0.8501], ["Mg", 0.9791, 0.3173, 0.9436], ["O", 0.3135, 0.4903, 0.649], ["N", 0.0744, 0.9072, 0.661], ["Mg", 0.8618, 0.8278, 0.7518], ["Zn", 0.8019, 0.3966, 0.8874], ["Mg", 0.7352, 0.3233, 0.7286], ["O", 0.6142, 0.5378, 0.8137], ["Mg", 0.4091, 0.2684, 0.7232], ["Mg", 0.313, 0.4922, 0.6903], ["N", 0.6885, 0.0683, 0.7987], ["Mg", 0.5691, 0.3817, 0.8416], ["O", 0.4069, 0.3325, 0.8666], ["Zn", 0.8981, 0.4767, 0.8348], ["Zn", 0.0993, 0.8625, 0.8873], ["O", 0.3358, 0.3583, 0.9204], ["Mg", 0.9125, 0.1608, 0.8816], ["O", 0.5744, 0.2754, 0.7022], ["O", 0.6795, 0.8395, 0.9662], ["Mg", 0.0202, 0.8505, 0.9435], ["Zn", 0.9917, 0.1655, 0.6268], ["Zn", 0.9361, 0.5851, 0.7641], ["O", 0.7364, 0.9886, 0.8635], ["Mg", 0.3512, 0.8004, 0.6817], ["N", 0.8552, 0.6823, 0.608], ["Zn", 0.1807, 0.5304, 0.6294], ["Mg", 0.4828, 0.3284, 0.9454], ["O", 0.3129, 0.1605, 0.6032], ["O", 0.4597, 0.7073, 0.6952], ["O", 0.2538, 0.0121, 0.8641], ["Zn", 0.1281, 0.7849, 0.8032], ["O", 0.4944, 0.0102, 0.9657], ["Mg", 0.6664, 0.0168, 0.6323], ["Mg", 0.0922, 0.8734, 0.7076], ["O", 0.9796, 0.1654, 0.9189], ["O", 0.4576, 0.4572, 0.7083], ["Zn", 0.1052, 0.5767, 0.7165], ["O", 0.2833, 0.1756, 0.8137], ["O", 0.1577, 0.3251, 0.604], ["O", 0.3852, 0.2933, 0.7629], ["O", 0.8313, 0.3335, 0.9201], ["Zn", 0.0977, 0.1918, 0.7265], ["Mg", 0.6446, 0.7608, 0.676], ["O", 0.819, 0.1669, 0.9663], ["O", 0.2098, 0.1054, 0.7133], ["O", 0.8415, 0.6743, 0.965], ["O", 0.6188, 0.5917, 0.6533], ["Zn", 0.8176, 0.8276, 0.6227], ["Zn", 0.9222, 0.9475, 0.676], ["O", 0.3214, 0.1721, 0.9671], ["Mg", 0.6532, 0.1641, 0.9384], ["O", 0.3979, 0.2504, 0.6541], ["N", 0.6588, 0.3342, 0.6073], ["O", 0.4919, 0.97, 0.6585], ["N", 0.3118, 0.9319, 0.7897], ["Mg", 0.5651, 0.654, 0.7248], ["Zn", 0.627, 0.8345, 0.8915], ["O", 0.4856, 0.4869, 0.6026], ["O", 0.2225, 0.7898, 0.7108], ["O", 0.0324, 0.8063, 0.7483], ["O", 0.9902, 0.9986, 0.9646], ["Zn", 0.2484, 0.2974, 0.791], ["Zn", 0.3387, 0.4965, 0.9486], ["N", 0.7645, 0.4964, 0.8609], ["Zn", 0.346, 0.8474, 0.6261], ["Zn", 0.3587, 0.1645, 0.8938], ["Zn", 0.4283, 0.6928, 0.8443], ["Mg", 0.9353, 0.2571, 0.6857], ["Mg", 0.4879, 0.6374, 0.626], ["Zn", 0.7832, 0.0033, 0.7207], ["O", 0.76, 0.1599, 0.7124], ["O", 0.6503, 0.6599, 0.76], ["Mg", 0.8302, 0.3311, 0.6228], ["Zn", 0.6785, 0.5149, 0.6218], ["O", 0.6446, 0.9685, 0.9215], ["Zn", 0.0184, 0.2871, 0.8249], ["O", 0.9102, 0.5053, 0.7272], ["O", 0.1489, 0.3275, 0.9654], ["N", 0.1225, 0.3711, 0.7919], ["N", 0.9977, 0.6922, 0.9147], ["Mg", 0.3607, 0.0578, 0.8302], ["O", 0.1762, 0.845, 0.604], ["O", 0.6875, 0.3614, 0.7657], ["Zn", 0.8739, 0.9468, 0.8415], ["O", 0.177, 0.016, 0.9195], ["O", 0.8227, 0.8699, 0.8029], ["O", 0.0051, 0.4975, 0.6064], ["Zn", 0.0944, 0.4021, 0.7534], ["Mg", 0.3339, 0.0251, 0.945], ["N", 0.7887, 0.8365, 0.7089], ["O", 0.9396, 0.0557, 0.7512], ["O", 0.4365, 0.667, 0.8801], ["Mg", 0.5876, 0.463, 0.7751], ["Zn", 0.1517, 0.998, 0.6248], ["O", 0.9208, 0.8129, 0.8589], ["Mg", 0.2233, 0.8155, 0.7513], ["O", 0.9958, 0.0086, 0.6034], ["Mg", 0.6712, 0.672, 0.9472], ["O", 0.503, 0.0081, 0.6041], ["Zn", 0.331, 0.11, 0.7781], ["Mg", 0.1496, 0.6747, 0.943], ["N", 0.3268, 0.67, 0.9599], ["Mg", 0.6205, 0.1419, 0.6824], ["Mg", 0.3235, 0.3385, 0.6266], ["O", 0.8302, 0.1613, 0.6042], ["Mg", 0.6952, 0.1191, 0.8405], ["O", 0.6697, 0.3423, 0.9648], ["Mg", 0.8468, 0.5068, 0.9432], ["O", 0.176, 0.8444, 0.9656], ["Zn", 0.8244, 0.6684, 0.8281], ["N", 0.1134, 0.3804, 0.7135], ["O", 0.1714, 0.6179, 0.7601], ["O", 0.6421, 0.8214, 0.6037], ["Mg", 0.8261, 0.0152, 0.9438], ["O", 0.3443, 0.6758, 0.6037], ["Zn", 0.4996, 0.8378, 0.9466], ["Zn", 0.2129, 0.1192, 0.6726], ["N", 0.5108, 0.5062, 0.9648], ["Zn", 0.2555, 0.5812, 0.7936], ["Zn", 0.8337, 0.0419, 0.7838], ["Zn", 0.4886, 0.9152, 0.7964], ["Mg", 0.1576, 0.1788, 0.937], ["O", 0.0444, 0.1725, 0.6649], ["Zn", 0.6671, 0.2282, 0.7915], ["Mg", 0.5486, 0.4145, 0.6775], ["N", 0.4364, 0.7207, 0.8072], ["O", 0.8851, 0.2995, 0.8506], ["Zn", 0.487, 0.1817, 0.6253], ["N", 0.9529, 0.6165, 0.8051], ["Zn", 0.2197, 0.1834, 0.8522], ["Mg", 0.4565, 0.4996, 0.892], ["O", 0.1975, 0.6975, 0.651], ["O", 0.7892, 0.2278, 0.6565], ["Mg", 0.0358, 0.7197, 0.6346]]}, "structure_after_r2scan": {"lattice_angstrom": [[9.228, 5.328, 0.0], [-9.228, 5.328, 0.0], [0.0, 0.0, 48.08]], "sites_fractional": [["Si", 0.002, 0.5003, 0.5713], ["Si", 0.1688, 0.8338, 0.5693], ["Si", 0.9993, 0.0004, 0.5693], ["Si", 0.1628, 0.3301, 0.5705], ["Si", 0.3355, 0.6655, 0.5695], ["Si", 0.3287, 0.1636, 0.5688], ["Si", 0.497, 0.4939, 0.5689], ["Si", 0.6608, 0.8266, 0.5696], ["Si", 0.5, 0.0001, 0.5693], ["Si", 0.6663, 0.3323, 0.5716], ["Si", 0.8403, 0.6682, 0.572], ["Si", 0.8309, 0.1617, 0.5695], ["C", 0.1674, 0.6654, 0.5575], ["C", 0.3338, 0.9996, 0.5565], ["C", 0.1644, 0.1663, 0.5564], ["C", 0.3309, 0.4969, 0.557], ["C", 0.499, 0.8329, 0.5565], ["C", 0.4987, 0.329, 0.5568], ["C", 0.6673, 0.663, 0.5576], ["C", 0.83, 0.9952, 0.557], ["C", 0.6667, 0.1662, 0.5572], ["C", 0.8349, 0.4993, 0.5581], ["C", 0.0023, 0.8347, 0.5571], ["C", 0.9979, 0.3316, 0.5577], ["Si", 0.1664, 0.6661, 0.5178], ["Si", 0.3335, 0.0, 0.5173], ["Si", 0.1663, 0.1668, 0.5174], ["Si", 0.3325, 0.4991, 0.5176], ["Si", 0.4998, 0.8333, 0.5174], ["Si", 0.5001, 0.3324, 0.5176], ["Si", 0.6672, 0.666, 0.518], ["Si", 0.8325, 0.9989, 0.5176], ["Si", 0.6667, 0.167, 0.5178], ["Si", 0.8335, 0.4998, 0.5184], ["Si", 0.0001, 0.8333, 0.5178], ["Si", 0.9995, 0.3332, 0.518], ["C", 0.1667, 0.5, 0.5046], ["C", 0.3333, 0.8333, 0.5046], ["C", 0.1667, 1.0, 0.5046], ["C", 0.3333, 0.3333, 0.5046], ["C", 0.5, 0.6667, 0.5046], ["C", 0.5, 0.1667, 0.5046], ["C", 0.6667, 0.5, 0.5046], ["C", 0.8333, 0.8333, 0.5046], ["C", 0.6667, 1.0, 0.5046], ["C", 0.8333, 0.3333, 0.5046], ["C", 0.0, 0.6667, 0.5046], ["C", 0.0, 0.1667, 0.5046], ["Si", 0.1667, 0.5, 0.4652], ["Si", 0.3333, 0.8333, 0.4652], ["Si", 0.1667, 1.0, 0.4652], ["Si", 0.3333, 0.3333, 0.4652], ["Si", 0.5, 0.6667, 0.4652], ["Si", 0.5, 0.1667, 0.4652], ["Si", 0.6667, 0.5, 0.4652], ["Si", 0.8333, 0.8333, 0.4652], ["Si", 0.6667, 1.0, 0.4652], ["Si", 0.8333, 0.3333, 0.4652], ["Si", 0.0, 0.6667, 0.4652], ["Si", 0.0, 0.1667, 0.4652], ["C", 0.1667, 0.6667, 0.4521], ["C", 0.3333, 0.0, 0.4521], ["C", 0.1667, 0.1667, 0.4521], ["C", 0.3333, 0.5, 0.4521], ["C", 0.5, 0.8333, 0.4521], ["C", 0.5, 0.3333, 0.4521], ["C", 0.6667, 0.6667, 0.4521], ["C", 0.8333, 0.0, 0.4521], ["C", 0.6667, 0.1667, 0.4521], ["C", 0.8333, 0.5, 0.4521], ["C", 0.0, 0.8333, 0.4521], ["C", 0.0, 0.3333, 0.4521], ["Si", 0.1667, 0.6667, 0.4129], ["Si", 0.3333, 0.0, 0.4129], ["Si", 0.1667, 0.1667, 0.4129], ["Si", 0.3333, 0.5, 0.4129], ["Si", 0.5, 0.8333, 0.4129], ["Si", 0.5, 0.3333, 0.4129], ["Si", 0.6667, 0.6667, 0.4129], ["Si", 0.8333, 0.0, 0.4129], ["Si", 0.6667, 0.1667, 0.4129], ["Si", 0.8333, 0.5, 0.4129], ["Si", 0.0, 0.8333, 0.4129], ["Si", 0.0, 0.3333, 0.4129], ["C", 1.0, 0.5, 0.3999], ["C", 0.1667, 0.8333, 0.3999], ["C", 0.0, 0.0, 0.3999], ["C", 0.1667, 0.3333, 0.3999], ["C", 0.3333, 0.6667, 0.3999], ["C", 0.3333, 0.1667, 0.3999], ["C", 0.5, 0.5, 0.3999], ["C", 0.6667, 0.8333, 0.3999], ["C", 0.5, 1.0, 0.3999], ["C", 0.6667, 0.3333, 0.3999], ["C", 0.8333, 0.6667, 0.3999], ["C", 0.8333, 0.1667, 0.3999], ["Si", 1.0, 0.5, 0.3605], ["Si", 0.1667, 0.8333, 0.3605], ["Si", 0.0, 0.0, 0.3605], ["Si", 0.1667, 0.3333, 0.3605], ["Si", 0.3333, 0.6667, 0.3605], ["Si", 0.3333, 0.1667, 0.3605], ["Si", 0.5, 0.5, 0.3605], ["Si", 0.6667, 0.8333, 0.3605], ["Si", 0.5, 1.0, 0.3605], ["Si", 0.6667, 0.3333, 0.3605], ["Si", 0.8333, 0.6667, 0.3605], ["Si", 0.8333, 0.1667, 0.3605], ["C", 0.1667, 0.6667, 0.3474], ["C", 0.3333, 0.0, 0.3474], ["C", 0.1667, 0.1667, 0.3474], ["C", 0.3333, 0.5, 0.3474], ["C", 0.5, 0.8333, 0.3474], ["C", 0.5, 0.3333, 0.3474], ["C", 0.6667, 0.6667, 0.3474], ["C", 0.8333, 0.0, 0.3474], ["C", 0.6667, 0.1667, 0.3474], ["C", 0.8333, 0.5, 0.3474], ["C", 0.0, 0.8333, 0.3474], ["C", 0.0, 0.3333, 0.3474], ["H", 0.1667, 0.6667, 0.3251], ["H", 0.3333, 0.0, 0.3251], ["H", 0.1667, 0.1667, 0.3251], ["H", 0.3333, 0.5, 0.3251], ["H", 0.5, 0.8333, 0.3251], ["H", 0.5, 0.3333, 0.3251], ["H", 0.6667, 0.6667, 0.3251], ["H", 0.8333, 0.0, 0.3251], ["H", 0.6667, 0.1667, 0.3251], ["H", 0.8333, 0.5, 0.3251], ["H", 0.0, 0.8333, 0.3251], ["H", 0.0, 0.3333, 0.3251], ["Si", 0.0013, 0.5004, 0.0001], ["Si", 0.1695, 0.8363, 0.0005], ["Si", 0.9991, 0.0011, 0.9994], ["Si", 0.1642, 0.3326, 0.9999], ["Si", 0.3333, 0.6669, 0.9971], ["Si", 0.3314, 0.1696, 0.001], ["Si", 0.5024, 0.5014, 0.9994], ["Si", 0.6695, 0.8344, 0.0008], ["Si", 0.4999, 0.003, 0.0003], ["Si", 0.6663, 0.3354, 0.9996], ["Si", 0.8353, 0.6685, 0.0001], ["Si", 0.8298, 0.167, 0.0007], ["C", 0.1681, 0.6679, 0.0122], ["C", 0.3337, 0.0022, 0.0134], ["C", 0.164, 0.1669, 0.0132], ["C", 0.3324, 0.5009, 0.0121], ["C", 0.4999, 0.8339, 0.0119], ["C", 0.5004, 0.3339, 0.0134], ["C", 0.6695, 0.6686, 0.0135], ["C", 0.8342, 0.0021, 0.0132], ["C", 0.6655, 0.1686, 0.0132], ["C", 0.8346, 0.5013, 0.0126], ["C", 0.0016, 0.8355, 0.0126], ["C", 0.9985, 0.3336, 0.013], ["Si", 0.1673, 0.6666, 0.0519], ["Si", 0.3335, 0.0004, 0.0525], ["Si", 0.1659, 0.1667, 0.0523], ["Si", 0.3331, 0.5004, 0.0517], ["Si", 0.4994, 0.8327, 0.0518], ["Si", 0.5002, 0.3334, 0.0523], ["Si", 0.6672, 0.6668, 0.0524], ["Si", 0.8337, 0.0004, 0.0524], ["Si", 0.6661, 0.167, 0.0524], ["Si", 0.8333, 0.5001, 0.0521], ["Si", 0.0001, 0.8338, 0.0522], ["Si", 0.9998, 0.3334, 0.0523], ["C", 0.1667, 0.5, 0.0653], ["C", 0.3333, 0.8333, 0.0653], ["C", 0.1667, 1.0, 0.0653], ["C", 0.3333, 0.3333, 0.0653], ["C", 0.5, 0.6667, 0.0653], ["C", 0.5, 0.1667, 0.0653], ["C", 0.6667, 0.5, 0.0653], ["C", 0.8333, 0.8333, 0.0653], ["C", 0.6667, 1.0, 0.0653], ["C", 0.8333, 0.3333, 0.0653], ["C", 0.0, 0.6667, 0.0653], ["C", 0.0, 0.1667, 0.0653], ["Si", 0.1667, 0.5, 0.1047], ["Si", 0.3333, 0.8333, 0.1047], ["Si", 0.1667, 1.0, 0.1047], ["Si", 0.3333, 0.3333, 0.1047], ["Si", 0.5, 0.6667, 0.1047], ["Si", 0.5, 0.1667, 0.1047], ["Si", 0.6667, 0.5, 0.1047], ["Si", 0.8333, 0.8333, 0.1047], ["Si", 0.6667, 1.0, 0.1047], ["Si", 0.8333, 0.3333, 0.1047], ["Si", 0.0, 0.6667, 0.1047], ["Si", 0.0, 0.1667, 0.1047], ["C", 0.1667, 0.6667, 0.1179], ["C", 0.3333, 0.0, 0.1179], ["C", 0.1667, 0.1667, 0.1179], ["C", 0.3333, 0.5, 0.1179], ["C", 0.5, 0.8333, 0.1179], ["C", 0.5, 0.3333, 0.1179], ["C", 0.6667, 0.6667, 0.1179], ["C", 0.8333, 0.0, 0.1179], ["C", 0.6667, 0.1667, 0.1179], ["C", 0.8333, 0.5, 0.1179], ["C", 0.0, 0.8333, 0.1179], ["C", 0.0, 0.3333, 0.1179], ["Si", 0.1667, 0.6667, 0.1571], ["Si", 0.3333, 0.0, 0.1571], ["Si", 0.1667, 0.1667, 0.1571], ["Si", 0.3333, 0.5, 0.1571], ["Si", 0.5, 0.8333, 0.1571], ["Si", 0.5, 0.3333, 0.1571], ["Si", 0.6667, 0.6667, 0.1571], ["Si", 0.8333, 0.0, 0.1571], ["Si", 0.6667, 0.1667, 0.1571], ["Si", 0.8333, 0.5, 0.1571], ["Si", 0.0, 0.8333, 0.1571], ["Si", 0.0, 0.3333, 0.1571], ["C", 1.0, 0.5, 0.1701], ["C", 0.1667, 0.8333, 0.1701], ["C", 0.0, 0.0, 0.1701], ["C", 0.1667, 0.3333, 0.1701], ["C", 0.3333, 0.6667, 0.1701], ["C", 0.3333, 0.1667, 0.1701], ["C", 0.5, 0.5, 0.1701], ["C", 0.6667, 0.8333, 0.1701], ["C", 0.5, 1.0, 0.1701], ["C", 0.6667, 0.3333, 0.1701], ["C", 0.8333, 0.6667, 0.1701], ["C", 0.8333, 0.1667, 0.1701], ["Si", 1.0, 0.5, 0.2095], ["Si", 0.1667, 0.8333, 0.2095], ["Si", 0.0, 0.0, 0.2095], ["Si", 0.1667, 0.3333, 0.2095], ["Si", 0.3333, 0.6667, 0.2095], ["Si", 0.3333, 0.1667, 0.2095], ["Si", 0.5, 0.5, 0.2095], ["Si", 0.6667, 0.8333, 0.2095], ["Si", 0.5, 1.0, 0.2095], ["Si", 0.6667, 0.3333, 0.2095], ["Si", 0.8333, 0.6667, 0.2095], ["Si", 0.8333, 0.1667, 0.2095], ["C", 0.1667, 0.6667, 0.2226], ["C", 0.3333, 0.0, 0.2226], ["C", 0.1667, 0.1667, 0.2226], ["C", 0.3333, 0.5, 0.2226], ["C", 0.5, 0.8333, 0.2226], ["C", 0.5, 0.3333, 0.2226], ["C", 0.6667, 0.6667, 0.2226], ["C", 0.8333, 0.0, 0.2226], ["C", 0.6667, 0.1667, 0.2226], ["C", 0.8333, 0.5, 0.2226], ["C", 0.0, 0.8333, 0.2226], ["C", 0.0, 0.3333, 0.2226], ["H", 0.1667, 0.6667, 0.2448], ["H", 0.3333, 0.0, 0.2448], ["H", 0.1667, 0.1667, 0.2448], ["H", 0.3333, 0.5, 0.2448], ["H", 0.5, 0.8333, 0.2448], ["H", 0.5, 0.3333, 0.2448], ["H", 0.6667, 0.6667, 0.2448], ["H", 0.8333, 0.0, 0.2448], ["H", 0.6667, 0.1667, 0.2448], ["H", 0.8333, 0.5, 0.2448], ["H", 0.0, 0.8333, 0.2448], ["H", 0.0, 0.3333, 0.2448], ["O", 0.4966, 0.1768, 0.9217], ["O", 0.583, 0.1942, 0.8283], ["Mg", 0.6418, 0.6964, 0.7962], ["O", 0.0041, 0.4985, 0.9653], ["Zn", 0.8352, 0.6552, 0.8898], ["O", 0.668, 0.6652, 0.9071], ["O", 0.7904, 0.9321, 0.6496], ["O", 0.0447, 0.1492, 0.8504], ["Mg", 0.9821, 0.3156, 0.944], ["O", 0.3204, 0.4828, 0.65], ["N", 0.093, 0.8955, 0.6611], ["Mg", 0.8853, 0.815, 0.7479], ["Zn", 0.8041, 0.3925, 0.888], ["Mg", 0.7486, 0.2974, 0.7283], ["O", 0.6307, 0.5181, 0.8102], ["Mg", 0.4549, 0.253, 0.7234], ["Mg", 0.3396, 0.4777, 0.6908], ["N", 0.7093, 0.0614, 0.7971], ["Mg", 0.5829, 0.3766, 0.8403], ["O", 0.4206, 0.3288, 0.866], ["Zn", 0.915, 0.4764, 0.8369], ["Zn", 0.109, 0.8611, 0.8877], ["O", 0.3398, 0.355, 0.92], ["Mg", 0.9227, 0.1593, 0.8817], ["O", 0.6167, 0.2735, 0.6973], ["O", 0.681, 0.838, 0.9664], ["Mg", 0.0226, 0.8485, 0.9437], ["Zn", 0.9795, 0.1552, 0.6304], ["Zn", 0.9878, 0.5944, 0.7675], ["O", 0.7465, 0.9862, 0.8637], ["Mg", 0.3718, 0.786, 0.6803], ["N", 0.8603, 0.6778, 0.6076], ["Zn", 0.1856, 0.5192, 0.6291], ["Mg", 0.4852, 0.3259, 0.9458], ["O", 0.3139, 0.1567, 0.6033], ["O", 0.4784, 0.693, 0.6955], ["O", 0.2679, 0.0092, 0.8637], ["Zn", 0.1632, 0.7841, 0.8043], ["O", 0.4968, 0.008, 0.9659], ["Mg", 0.6641, 0.9873, 0.6269], ["Mg", 0.1256, 0.8622, 0.7046], ["O", 0.983, 0.1633, 0.9193], ["O", 0.4871, 0.4415, 0.7088], ["Zn", 0.1696, 0.5707, 0.7226], ["O", 0.3044, 0.178, 0.8129], ["O", 0.1555, 0.3235, 0.605], ["O", 0.3504, 0.2731, 0.7589], ["O", 0.8337, 0.3323, 0.9209], ["Zn", 0.1684, 0.2041, 0.7313], ["Mg", 0.6629, 0.7711, 0.6746], ["O", 0.8209, 0.1647, 0.9665], ["O", 0.25, 0.0891, 0.7132], ["O", 0.8436, 0.6725, 0.9652], ["O", 0.6298, 0.5929, 0.6533], ["Zn", 0.8265, 0.8234, 0.6221], ["Zn", 0.9455, 0.9394, 0.676], ["O", 0.3228, 0.1693, 0.9671], ["Mg", 0.6569, 0.1628, 0.9395], ["O", 0.4122, 0.2492, 0.6536], ["N", 0.6668, 0.3314, 0.6077], ["O", 0.5257, 0.9544, 0.6584], ["N", 0.3398, 0.9368, 0.7898], ["Mg", 0.5959, 0.6446, 0.7222], ["Zn", 0.6325, 0.8307, 0.8917], ["O", 0.4864, 0.4795, 0.603], ["O", 0.2508, 0.7762, 0.7111], ["O", 0.0505, 0.7874, 0.7453], ["O", 0.9931, 0.9971, 0.9647], ["Zn", 0.2401, 0.2813, 0.7915], ["Zn", 0.3408, 0.4948, 0.9482], ["N", 0.7742, 0.4945, 0.8609], ["Zn", 0.3492, 0.8394, 0.6252], ["Zn", 0.3661, 0.1612, 0.8938], ["Zn", 0.4457, 0.6829, 0.8423], ["Mg", 0.9838, 0.2609, 0.6873], ["Mg", 0.4894, 0.6268, 0.6266], ["Zn", 0.8201, 0.0003, 0.721], ["O", 0.7948, 0.1537, 0.7115], ["O", 0.6752, 0.6481, 0.7582], ["Mg", 0.8412, 0.3297, 0.6224], ["Zn", 0.6831, 0.5123, 0.6211], ["O", 0.6473, 0.9638, 0.9214], ["Zn", 0.0242, 0.2808, 0.8253], ["O", 0.9341, 0.443, 0.7414], ["O", 0.1516, 0.3258, 0.9655], ["N", 0.1188, 0.3602, 0.7916], ["N", 0.0043, 0.6904, 0.9155], ["Mg", 0.3774, 0.0564, 0.8297], ["O", 0.1804, 0.8407, 0.6036], ["O", 0.606, 0.28, 0.7579], ["Zn", 0.8833, 0.9413, 0.8435], ["O", 0.182, 0.014, 0.9193], ["O", 0.8348, 0.8551, 0.8057], ["O", 0.0106, 0.5016, 0.6063], ["Zn", 0.0474, 0.3524, 0.7538], ["Mg", 0.3366, 0.0222, 0.9454], ["N", 0.8066, 0.8267, 0.7076], ["O", 0.9703, 0.0464, 0.7519], ["O", 0.4464, 0.6616, 0.8784], ["Mg", 0.5863, 0.4445, 0.772], ["Zn", 0.1506, 0.9887, 0.6245], ["O", 0.9341, 0.8104, 0.8604], ["Mg", 0.2529, 0.8264, 0.7506], ["O", 0.9989, 0.0078, 0.6038], ["Mg", 0.6727, 0.67, 0.9477], ["O", 0.5018, 0.0026, 0.604], ["Zn", 0.3438, 0.1094, 0.7769], ["Mg", 0.1518, 0.6721, 0.9438], ["N", 0.3292, 0.6678, 0.96], ["Mg", 0.6692, 0.1399, 0.6788], ["Mg", 0.319, 0.3267, 0.6271], ["O", 0.8257, 0.1532, 0.6041], ["Mg", 0.7114, 0.1162, 0.8391], ["O", 0.6708, 0.3397, 0.9652], ["Mg", 0.8481, 0.5041, 0.944], ["O", 0.1771, 0.8427, 0.9659], ["Zn", 0.8482, 0.6723, 0.828], ["N", 0.1489, 0.3745, 0.7164], ["O", 0.206, 0.6364, 0.7621], ["O", 0.6445, 0.8161, 0.604], ["Mg", 0.8288, 0.0135, 0.9441], ["O", 0.3483, 0.6686, 0.6037], ["Zn", 0.5024, 0.8352, 0.947], ["Zn", 0.2357, 0.1099, 0.6728], ["N", 0.5112, 0.5034, 0.9649], ["Zn", 0.2706, 0.5635, 0.7916], ["Zn", 0.8547, 0.025, 0.7841], ["Zn", 0.5091, 0.9003, 0.7952], ["Mg", 0.1614, 0.1766, 0.9374], ["O", 0.0752, 0.1649, 0.6656], ["Zn", 0.6528, 0.1989, 0.7883], ["Mg", 0.5702, 0.4074, 0.6757], ["N", 0.4563, 0.7045, 0.805], ["O", 0.8954, 0.2942, 0.8518], ["Zn", 0.4905, 0.1802, 0.6236], ["N", 0.9839, 0.6217, 0.8081], ["Zn", 0.2331, 0.1798, 0.8515], ["Mg", 0.4648, 0.4946, 0.8917], ["O", 0.2109, 0.6925, 0.6505], ["O", 0.8552, 0.2544, 0.6571], ["Mg", 0.0437, 0.7053, 0.6325]]}, "definitions": "The barrier for holes is the channel's valence edge less the insulator's, and that for electrons is the insulator's conduction edge less the channel's. By our own rule, the glass's valence edge passes over one filled level for every 20 anions, which in oxides usually puts it 0.2 to 0.7 eV under the highest, and with nitrogen can put it further. Its conduction edge passes over up to as many empty levels that are spread over fewer than ten atoms.", "run_times": ["r²SCAN and HSE06 on the channel's crystal (8 atoms): 8 s on 16 vCPUs (Intel Xeon).", "melt, quench and vibrations of the glass with PET-MAD, 6 runs (141 atoms): 3,472 to 3,669 s each on 4 vCPUs (AMD EPYC).", "r²SCAN relaxation of the glass in the DFT code, 6 runs (141 atoms): 331 to 997 s each on 16 vCPUs (AMD EPYC, Intel Xeon).", "levels of the glass in the DFT code, once with HSE06 and twice with dielectric-dependent PBE0, 6 runs (141 atoms): 510 to 981 s each on 16 vCPUs (AMD EPYC, Intel Xeon).", "melt and quench of the insulator on the channel with PET-MAD, 10 runs (309 atoms): 770 to 2,402 s each on 16 vCPUs (AMD EPYC, Intel Xeon).", "r²SCAN relaxation of the stack in the DFT code, 10 runs (405 atoms): 262 to 805 s each on 16 vCPUs (AMD EPYC, Intel Xeon)."]}